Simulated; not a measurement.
{"formula": "Sn2OF2", "space_group": "C2/m", "property": "lattice thermal conductivity", "of": {"temperature_K": 600}, "method": {"name": "the phonons' Boltzmann equation with three-phonon, four-phonon and isotope scattering, and wave-like tunnelling between branches, on forces from r²SCAN+rVV10", "program": "The DFT code, phono3py 4.13 and FourPhonon 1.3, with our own scripts for the force constants", "known_error": "In our tests near 300 K, some in PBEsol, crystals that were too anharmonic for this method or had imaginary modes came out at 0.3 to 4 times the measured value."}, "notes": ["An element's sites are numbered in the order in which the structure lists them.", "Wavevectors q are in the reciprocal axes of the conventional cell.", "The values leave out spin–orbit coupling.", "The remaining notes are on the crystal's structure and ground state.", "The gap in r²SCAN+rVV10 is typically 20 to 30% too narrow, by our tests."], "caution": "Some of these results are doubtful; see the notes after them.", "structure": {"cell": {"a": 9.216, "b": 7.872, "c": 5.013, "beta": 97.35}, "sites": [["Sn", "4g", 0, 0.2083, 0], ["Sn", "4i", 0.288, 0, 0.4861], ["O", "4i", 0.1071, 0, 0.1987], ["F", "8j", 0.1768, 0.1816, 0.7046]], "relaxed_in": "r²SCAN+rVV10", "starting_structure": "a measured one from the Crystallography Open Database"}, "values": {"conductivity_W_per_m_K": null}, "ground_state": {"method": "r²SCAN+rVV10", "program": "dft", "energy_above_hull_meV_per_atom": 12, "magnetic_order": "none"}, "notes_on_the_results": {"notes": ["The conductivity isn't settled, since at 600 K the calculated widths of its phonons are on average 20.5% of their frequencies, counting none as over 100%, and we trust this perturbation theory only up to 8%. Without four-phonon scattering, whose calculated rates are unsure once they are so high, the mean width would be 12.0%. The fitted force constants give no imaginary phonon.", "Much of the heat would pass by tunnelling between modes, which this method overestimates in a crystal of weakly bound layers, chains or molecules. The solution itself came to 0.75 W/(m K), as a mean over directions. That and the figures below may be far off, and count as no values. In our tests, crystals that were too anharmonic mostly came out at 0.4 to 0.9 times their measured conductivities, but CuI at 4 times. The force constants were fitted to the forces in 142 randomly displaced supercells, with Born charges found by perturbation theory with r²SCAN.", "By direction, the solution came to 0.73 W/(m K) along a, 0.64 along b and 0.91 along c, and its principal values are 0.64, 0.66 and 0.96. The lowest lies along b. The lowest isn't settled, since much of it is tunnelling between modes, which this method overestimates across weakly bound layers or chains. The middle principal value, 0.66, may be too high, since 49% of it is tunnelling between modes, which this method overestimates across weakly bound chains or molecules.", "The heat capacity is 2.22 MJ/(m³ K). In displacements as large as classical thermal motion's, the cubic forces are 29% of the harmonic ones. The strongest bonds set that figure, which says little of a loosely held atom. Over all the modes, most of which carry little heat, the phonons' widths are on average 20.5% of their frequencies, and would be 12.0% without four-phonon scattering. Four-phonon collisions make 33% of the scattering of those that carry the heat.", "Half of the heat is carried by phonons below 36 cm⁻¹, and nine tenths below 507, in a spectrum that reaches 672 and whose widest gap runs from 451 to 487. Half is carried by free paths of over 2.8 nm, in modes that hold 1.3% of the heat capacity. Half is carried by phonons that are faster than 1.8 km/s, and half by those that live longer than 1.8 ps. These medians follow whichever modes still carry the heat, so more scattering can raise them.", "By frequency, in steps of 100 cm⁻¹ from zero, the shares of the heat are 71, 8, 4, 6, 1 and 9%, with 2% above 600. By branch, counted from the lowest at each wavevector, the first 6 carry 21, 21, 22, 3, 2 and 1%, and the other 24 together 30%.", "These are the 8 modes with the largest shares of the heat on this mesh of 1,078 wavevectors, each with its number of equivalent wavevectors, its frequency, speed and lifetime, and their joint share: branch 1 at q = (0, 0, 1/11), ×2, 12 cm⁻¹, 1.9 km/s, 26 ps, 2.2%; branch 3 at q = (0, 0, 1/11), ×2, 19 cm⁻¹, 3.1 km/s, 8.7 ps, 1.9%; branch 3 at q = (1/7, 0, 0), ×2, 17 cm⁻¹, 3.4 km/s, 7.4 ps, 1.6%; branch 3 at q = (1/7, 1/7, 0), ×4, 21 cm⁻¹, 2.6 km/s, 5.8 ps, 1.5%; branch 2 at q = (0, 1/7, 0), ×2, 12 cm⁻¹, 1.9 km/s, 18 ps, 1.5%; branch 3 at q = (0, 1/7, 1/11), ×4, 24 cm⁻¹, 2.8 km/s, 4.9 ps, 1.4%; branch 3 at q = (0, 1/7, 0), ×2, 16 cm⁻¹, 2.6 km/s, 8.5 ps, 1.4%; branch 2 at q = (1/7, 0, −1/11), ×2, 14 cm⁻¹, 1.9 km/s, 19 ps, 1.3%. The modes nearest Γ also stand for the longer waves that the mesh misses, so their shares, and those of the lowest frequencies, depend on the mesh. The four-phonon rates are sampled at random, so the lifetime and share of a mode that is scattered mostly that way can be far off.", "It would be 27% higher without four-phonon scattering, the same with one isotope of each element, and the same by relaxation times, which treat every collision as resisting the flow. Tunnelling between modes gives 53% of it, or 0.40 W/(m K), which is left out of the shares of the heat above. Our own correction for the longest sound waves, which phono3py's mesh samples poorly, gives 5% of the conductivity. In grains of 100 nm, whose walls scatter every phonon, it is 0.72 W/(m K), or 96% as much. Of the heat in those grains, tunnelling aside, half is carried below 39 cm⁻¹ and nine tenths below 516, and the lowest three branches carry 61%. Tunnelling isn't calculated again for the mean values without four-phonon scattering, with one isotope of each element and in grains, but is held at 0.40 W/(m K).", "By the fitted force constants, the lowest optical mode at Γ is 45 cm⁻¹, with 90% of its kinetic energy on Sn (54% on Sn1 and 37% on Sn2); and the lowest mode of the waves that double the cell, at the zone-boundary point q = (1, 0, 0), is 24 cm⁻¹, with 78% of its kinetic energy on Sn (66% on Sn2 and 12% on Sn1) and 22% on F. Under 40 cm⁻¹ the fit can be off by tens of cm⁻¹, and can hide a weak instability.", "At 600 K its phonons are strongly damped. Heat then also shifts their frequencies, which is left out, and can change the value by a third or more.", "A separate calculation of its harmonic spectrum, by frozen waves, found no imaginary mode at its own wavevectors.", "The remaining notes are on the crystal's structure and ground state.", "Learned potentials relaxed some other structures of this formula and put them higher, and DFT didn't calculate them, so one may still be lower."]}, "run_times": {"this_property": ["Drawing of randomly displaced supercells: 2 s on 4 vCPUs (Intel Xeon).", "r²SCAN+rVV10 single point, 82 runs: from 7 s (50 atoms, 4 k-points) to 26 s (50 atoms, 2×2×2 k-mesh) on 16 vCPUs (AMD EPYC), summing to 14 min.", "r²SCAN+rVV10 single point, 64 runs: from 6 s (30 atoms, 4 k-points) to 20 s (30 atoms, 2×2×2 k-mesh) on 4 vCPUs (AMD EPYC), summing to 14 min.", "r²SCAN DFPT permittivity and Born charges with their ground state (10 atoms, 90 k-points, further k-points of its own for the field's response): 19 s on 16 vCPUs (AMD EPYC).", "phono3py and FourPhonon, phonon Boltzmann transport with three-phonon scattering and randomly sampled four-phonon processes, after a fit of force constants to given forces (10 atoms, 1,078 three-phonon q-points): 6.1 min on 16 vCPUs (AMD EPYC).", "Together these used 6.5 vCPU-hours."]}}